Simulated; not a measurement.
{"formula": "MgPd4Cu", "space_group": "C2/m", "property": "optical response and colour of a metal", "method": {"name": "r²SCAN", "program": "dft", "known_error": "In our tests on 21 metals, its reflectance near 633 nm missed the measured one by 4 percentage points in the median, but by 19 to 28 in copper, TiN and AuAl₂, and in an earlier test by 38 in VN."}, "notes": ["The spectrum is that of independent particles, without local fields or spin–orbit coupling. The free electrons' damping isn't calculated, but taken as 0.1 eV. The transitions between bands are smeared by 0.1 eV, and their lifetimes, which would smooth peaks and dips, are left out.", "A reflectance is a flat surface's at normal incidence, and the colour is that of its mirror reflection in daylight. They and ε are means over polarisations. The film is free-standing and has that mean ε, and the sunlight is AM1.5G. The sphere is far smaller than the wavelength, and a value for a range is a mean over photon energy.", "The lowest plasmon is taken as the first energy at which ε₁ rises through zero with an ε₂ under 2, or under 5 if that zero is sharp."], "values": {"unscreened_plasma_energy_of_free_electrons_eV": 5.84, "least_unscreened_plasma_energy_over_polarisations_eV": 5.53, "polarisation_of_plasmon_and_onset": "in the direction in which the crystal conducts best", "lowest_plasmon_eV": null, "interband_onset_eV": null, "reflectance_percent": {"450 nm": 54, "550 nm": 58, "633 nm": 61, "650 nm": 62}, "permittivity_at_633_nm": {"ε1": -7.3, "ε2": 16}, "interband_ε2": {"0.5 eV": 36, "0.75 eV": 33, "1 eV": 27, "1.25 eV": 24, "1.5 eV": 21, "2 eV": 15, "3 eV": 9.6, "5 eV": 5.7}, "plasmonic_quality_−ε1/ε2_at_633_nm": 0.45, "colour_CIELAB": {"L*": 81, "a*": 1, "b*": 4, "C*": 4}, "sunlight_absorbed_by_an_opaque_piece_percent": 35, "daylight_through_a_10_nm_film_percent": 29, "width_of_hyperbolic_range_eV": 0.0, "absorption_of_a_small_sphere_in_water_um2_per_um3": {"400 to 700 nm": 21, "700 to 1350 nm": 5.3}, "mean_interband_ε2_from_800_to_2500_nm": 28}, "structure": {"cell": {"a": 11.026, "b": 2.87, "c": 5.682, "beta": 105}, "sites": [["Mg", "2a", 0, 0, 0], ["Pd", "4i", 0.3384, 0, 0.1742], ["Pd", "4i", 0.3432, 0, 0.6666], ["Cu", "2c", 0, 0, 0.5]], "relaxed_in": "r²SCAN", "starting_structure": "a calculated one from the Alexandria database"}, "ground_state": {"method": "r²SCAN", "program": "dft", "energy_above_hull_meV_per_atom": 36, "magnetic_order": "none"}, "notes_on_the_results": {"notes": ["The free electrons' plasma energy is 5.84 eV (6.2 along b, 5.7 perpendicular to the ab plane and 5.5 along a). The plasmon is given for light polarised in the direction in which the crystal conducts best. That polarisation's ε₁ first rises through zero at 7.26 eV, but with an ε₂ of 2.3 that is too damped to count as a plasmon. With such a loss a zero counts only if its width is under a fifth of its energy, and this one's width is 2.78 eV. That polarisation has no plasmon up to 24 eV.", "For light polarised in the direction in which the crystal conducts best, the ε₂ of the transitions between bands is already over 1 at 0.3 eV, the lowest energy that is looked at, so no onset is given.", "At 633 nm, depending on the polarisation, the reflectance runs from 58 to 63%, a contrast of 5 points.", "The absorption of a small sphere of it in water has no strong, clear peak between 0.5 and 5 eV, but rises to 85 μm² per μm³ by 5 eV. The sphere's plasmon needs ε₁ near −3.5 and a small ε₂.", "From 7.23 eV to 7.43 eV, ε₁ is negative for one polarisation and positive for another. But to count as hyperbolic it has to be larger in size than ε₂ in both, and no such range is 0.05 eV wide. Within that stretch it comes nearest at 7.32 eV, where ε is −0.10 + 2.4i at 33° from a and 0.14 + 2.3i at 18° from c."]}, "run_times": {"this_property": ["r²SCAN single point with independent-particle optics (6 atoms, 768 k-points, 101 bands, k·p interpolation between the k-points): 3.4 min on 4 vCPUs (AMD EPYC)."]}}